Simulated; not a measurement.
{"formula": "C4H20B20Te4", "space_group": "P-1", "property": "Bader charges", "method": {"name": "r²SCAN+rVV10, with Bader's analysis of the density", "program": "our DFT code", "known_error": "In our tests on over 100 crystals, our DFT code's and VASP's mean charges of an element differed by 0.01 e in the median, and by about 0.3 e at most, in perchlorates, where our DFT code's match a calculation with all the electrons."}, "notes": ["Sites are numbered by element in the order of the structure's list, and are given only where an element's atoms differ by 0.05 e or more.", "A Bader charge is not an oxidation state: in a salt it's usually smaller, and in an alloy it also counts how the atoms share the space.", "Our own script averages the atoms' charges, and gives any maximum of the density on a bond between two like atoms of a non-metal or metalloid to those atoms.", "The values leave out spin–orbit coupling.", "The remaining notes are on the crystal's structure and ground state.", "In a crystal of molecules, the gap in r²SCAN+rVV10 was typically 35 to 45% narrower than by G₀W₀ in our tests."], "values": {"mean_charges_e": {"C": -1.61, "H": -0.6, "B": 0.84, "Te": 0.4}, "charges_of_unlike_sites_e": {"B1": 1.16, "B2": 0.91, "B3": 0.62, "B4": 0.9, "B5": 0.66, "B6": 0.87, "B7": 0.64, "B8": 1.11, "B9": 0.89, "B10": 0.67}, "mean_basin_volumes_Å3": {"C": 10.8, "H": 10.9, "B": 5.9, "Te": 38.4}}, "structure": {"cell": {"a": 6.688, "b": 8.497, "c": 9.729, "alpha": 83.2, "beta": 79.59, "gamma": 82.36}, "sites": [["C", "2i", 0.1629, 0.3986, 0.2529], ["C", "2i", 0.2619, 0.2738, 0.3782], ["H", "2i", 0.0477, 0.991, 0.7702], ["H", "2i", 0.1011, 0.6369, 0.8852], ["H", "2i", 0.1199, 0.7165, 0.5764], ["H", "2i", 0.1877, 0.0026, 0.4769], ["H", "2i", 0.2328, 0.1234, 0.9609], ["H", "2i", 0.31, 0.4669, 0.0038], ["H", "2i", 0.3607, 0.8168, 0.9544], ["H", "2i", 0.4153, 0.8973, 0.1896], ["H", "2i", 0.4037, 0.8934, 0.6328], ["H", "2i", 0.5241, 0.4475, 0.2495], ["B", "2i", 0.0288, 0.2504, 0.3416], ["B", "2i", 0.0457, 0.2962, 0.1568], ["B", "2i", 0.0796, 0.0951, 0.2283], ["B", "2i", 0.215, 0.0845, 0.3698], ["B", "2i", 0.243, 0.1616, 0.0726], ["B", "2i", 0.2903, 0.3575, 0.0905], ["B", "2i", 0.3474, 0.0317, 0.2041], ["B", "2i", 0.4219, 0.349, 0.235], ["B", "2i", 0.4594, 0.1461, 0.304], ["B", "2i", 0.4783, 0.1962, 0.1206], ["Te", "2i", 0.0723, 0.6515, 0.2691], ["Te", "2i", 0.3028, 0.344, 0.5777]], "relaxed_in": "r²SCAN+rVV10", "starting_structure": "a calculated one from the Materials Project"}, "ground_state": {"method": "r²SCAN+rVV10", "program": "our DFT code", "energy_above_hull_meV_per_atom": 97, "magnetic_order": "none"}, "run_times": {"this_property": ["Our DFT code, r²SCAN+rVV10 single point with Bader charges (48 atoms, 84 k-points): 44 s on 16 vCPUs (AMD EPYC)."]}}